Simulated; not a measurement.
{"formula": "La3Ir2Ga4", "space_group": "C2/m", "property": "relaxed structure and formation energy", "method": {"name": "r²SCAN", "program": "dft", "known_error": "On alloys and other crystals with few anions or none in our tests, it missed measured formation enthalpies by 0.05 eV per atom and volumes by 1.5% on average. Its competing phases and elements may have used any of our builds. Put on one zero, their energies agreed within 0.13 meV per atom in nine of ten, but about one magnetic run in fifty ended in another state."}, "notes": ["A learned potential took the relaxation's first steps, and DFT finished it. No distortion of lower symmetry was looked for, except any that an order of spins or orbitals brings, so the crystal may be unstable against one.", "The values with spin–orbit coupling rest on a further run, with no atom moved. All the others leave it out.", "The hull is built from a list of measured and predicted phases of these elements, in the same method. Most of those were relaxed by a learned potential and then loosely by DFT, which in a few left the potential's cell as it was.", "In our tests the cohesive energies of 22 transition metals missed by 0.4 eV per atom on average, and a compound carries its elements' errors in proportion.", "The states at the Fermi level are averaged over about 0.1 eV.", "A label such as La1 counts that element's sites, in the structure's order.", "The formation energy is relative to double hcp La, fcc Ir and α-Ga.", "Our list of phases has no other structure of this formula, so none was compared."], "values": {"formation_energy_eV_per_atom": -0.767, "energy_above_hull_meV_per_atom": 75, "cohesive_energy_eV_per_atom": 4.92, "band_gap_eV": 0.0, "states_at_fermi_level_per_eV_per_atom": 0.68, "unenhanced_sommerfeld_coefficient_mJ_per_K2_per_mol_of_atoms": 1.61, "density_g_per_cm3": 8.88, "volume_Å3_per_atom": 22.44, "magnetic_order": "none", "formation_energy_with_spin_orbit_eV_per_atom": -0.762, "band_gap_with_spin_orbit_eV": 0.0, "states_at_fermi_level_with_spin_orbit_per_eV_per_atom": 0.67, "dimensions_of_bonding": 3, "is_polar": false, "nearest_neighbours_Å": {"Ir–Ga": 2.49, "La–Ir": 3.08, "La–Ga": 3.18}, "neighbours": {"La1": "8 Ga (4 at 3.24, 2 at 3.27 and 2 at 3.40 Å) and 4 La at 3.80 Å", "La2": "4 Ir (1 at 3.08, 1 at 3.16 and 2 at 3.28 Å), 8 Ga at 3.18 to 3.36 Å and 3 La (1 at 3.68 and 2 at 3.80 Å)", "Ir": "4 Ga (1 at 2.49, 2 at 2.50 and 1 at 2.54 Å), 4 La (1 at 3.08, 1 at 3.16 and 2 at 3.28 Å) and 2 Ir at 3.25 Å", "Ga1": "3 Ir (2 at 2.50 and 1 at 2.54 Å), 1 Ga at 3.03 Å and 6 La at 3.27 to 3.40 Å", "Ga2": "1 Ir at 2.49 Å, 2 Ga at 2.85 Å and 6 La at 3.18 to 3.27 Å"}, "lowest_mixture_of_other_formulas": [{"formula": "LaIrGa", "space_group": "Pnma", "share_of_atoms": 0.667, "formation_energy_eV_per_atom": -0.853, "structure_is_by_analogy": true}, {"formula": "LaGa2", "space_group": "P6/mmm", "share_of_atoms": 0.333, "formation_energy_eV_per_atom": -0.819, "structure_is_from": "the Materials Project"}], "energy_above_that_mixture_meV_per_atom": 75}, "structure": {"cell": {"a": 10.766, "b": 4.572, "c": 8.424, "beta": 103.03}, "sites": [["La", "2a", 0, 0, 0], ["La", "4i", 0.3877, 0, 0.2997], ["Ir", "4i", 0.3118, 0, 0.6316], ["Ga", "4i", 0.1075, 0, 0.4113], ["Ga", "4i", 0.2819, 0, 0.9159]], "relaxed_in": "r²SCAN", "before_relaxation": {"source": "a calculated one from the Alexandria database", "space_group": "C2/m", "cell": {"a": 10.78, "b": 4.6, "c": 8.469, "beta": 103.58}, "sites": [["La", "2a", 0, 0, 0], ["La", "4i", 0.3849, 0, 0.3003], ["Ir", "4i", 0.3138, 0, 0.6327], ["Ga", "4i", 0.104, 0, 0.4111], ["Ga", "4i", 0.2828, 0, 0.9174]]}}, "notes_on_the_results": {"notes": ["No lower state came from starting with parallel spins."]}, "run_times": {"relaxation_and_ground_state": ["The learned potential PET-MAD, first guess at the structure, which DFT may not use (9 atoms): 12 s on 4 vCPUs (Intel Xeon).", "r²SCAN single point, 2 runs (9 atoms): 9 s (180 k-points, light settings) and 23 s (50 k-points, spin-polarised) on 4 vCPUs.", "r²SCAN single point, 3 runs (9 atoms): from 5 s (180 k-points, spin-polarised, light settings) to 9 s (480 k-points) on 16 vCPUs (AMD EPYC), summing to 21 s.", "r²SCAN relaxation (9 atoms, 200 k-points, 9 steps): 12 s on 16 vCPUs (AMD EPYC).", "r²SCAN single point with band energies (9 atoms, 240 k-points, bands at 314 k-points): 20 s on 16 vCPUs (Intel Xeon).", "r²SCAN single point with density of states (9 atoms, 98 k-points, 784-point k-mesh for the density of states): 14 s on 16 vCPUs (Intel Xeon).", "r²SCAN+SOC single point with density of states (9 atoms, 98 k-points, 784-point k-mesh for the density of states): 56 s on 16 vCPUs (Intel Xeon).", "Together these used 36 vCPU-minutes."]}}